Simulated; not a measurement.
{"formula": "Sr4SnBi", "space_group": "P4/mmm", "property": "magnetic moments under pressure", "method": {"name": "r²SCAN, from cells of slightly less and more volume with the shape and atoms relaxed, at 0 K", "program": "dft", "known_error": "In our tests of r²SCAN on three strongly magnetic metals, the net moment's fall with pressure was within 12% of the measured one in two of them, but three times too small in YFe₂, and in 29 crystals whose d ln m/d ln V was 1 or more, another meta-GGA found no magnetic order in half, and typically differed by a factor of two in the rest."}, "notes": ["The values leave out spin–orbit coupling."], "caution": "The crystal's structure or ground state is in some doubt; see the notes after the results.", "structure": {"cell": {"a": 5.642, "c": 7.978}, "sites": [["Sr", "4i", 0, 0.5, 0.2431], ["Sn", "1a", 0, 0, 0], ["Bi", "1d", 0.5, 0.5, 0.5]], "relaxed_in": "r²SCAN", "starting_structure": "a calculated one from the Alexandria database"}, "values": {"log_moment_slope_with_log_volume": 0.65, "hydrostatic_bulk_modulus_GPa": 27.4}, "ground_state": {"method": "r²SCAN", "program": "dft", "energy_above_hull_meV_per_atom": 43, "magnetic_order": "ferromagnetic", "kind_of_order_is_decided_in_this_method": false}, "notes_on_the_results": {"notes": ["With 2% less and more volume (steps of 0.02 in ln V), and the shape and atoms relaxed, in the same magnetic order, the pressure changes by +0.57 and −0.53 GPa, which is a bulk modulus of 27.4 GPa. Each 1% of volume changes a by 0.33% and c by 0.34%.", "The integral of the spin density's size, which is 0.13 μB per atom, changes by −1.39% when squeezed and by +1.21% when stretched, so d ln m/d ln V is 0.65. The net moment changes by −0.011 and +0.009 μB per formula unit.", "The remaining notes are on the crystal's structure and ground state.", "The magnetic order is undecided, since a rougher run with opposed spins, which are slight within the atomic spheres, ended near or below parallel spins and wasn't followed up. DFT often gives a metal weak moments that the real one lacks, so this one's may not be real."]}, "run_times": {"this_property": ["r²SCAN relaxation in a fixed cell, 5 runs (6 atoms, 392 k-points, spin-polarised): from 8 s to 14 s (both of those: 1 step) on 16 vCPUs, summing to 55 s."]}}